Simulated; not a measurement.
{"formula": "TlAgFe2Cl8", "space_group": "R-3", "property": "orbital make-up of the electronic states", "method": {"name": "r²SCAN+U+rVV10 (U = 2.5 eV on Fe), with Löwdin's projections of the states", "program": "our DFT code", "known_error": "In our tests on eleven compounds of Cr to Ni, VASP's U, which acts on other orbitals than our DFT code's, gave the d states 1 to 9 points more of the valence edge, in one made the lowest empty state another band's, and moved the d states' centre up by up to 0.4 eV and the anion's p down by up to 0.6 in the five where those were compared, while another choice of orbitals often changes a share by 10 to 60% of itself."}, "notes": ["Our DFT code projects the states on free atoms' orbitals, made orthogonal by Löwdin's method, and our own script averages over energy, so counts and shares are approximate.", "A shell's centre is the mean energy of the middle 80% of its filled states, over all its element's atoms, and its marks are the means around their 10% and 90% points. Its count includes its share of the bonds, so a formally empty shell has one too.", "Energies are from the valence-band top, and states are counted down to −12 eV, or −17 for Tl 6s, Tl 6p and Cl 3p. A shell may have gaps between its marks, so its centre is a mean and needn't be a level. Weight in a distant band can pull a mark far out, and the centre too.", "The U lowers the filled states of the shell that it acts on and raises the empty ones, so these figures depend on its size.", "The shares of the highest filled and the lowest empty state are means over any states that are degenerate with them. Those within 0.3 eV can differ, since a flatter band nearby can outweigh that state.", "The rest of the states lies in shells that aren't named, such as most elements' outer s, or in no orbital, as between the atoms. Most metals' empty p shells aren't projected on, so their neighbours' counts and shares take in part of that weight.", "These states are calculated without spin–orbit coupling, which would split Tl 6p.", "The remaining notes are on the crystal's structure and ground state.", "In our tests on five chlorides and bromides, the gap in r²SCAN with a U was up to 1.5 eV too narrow.", "r²SCAN+U+rVV10 can choose the wrong magnetic order, or give one to a crystal that really has none."], "values": {"filled_shells": {"Tl 6s": {"electrons_per_atom": 2.0, "centre_eV": -3.51, "lower_mark_eV": -4.5, "upper_mark_eV": -1.4}, "Tl 6p": {"electrons_per_atom": 0.7, "centre_eV": null, "lower_mark_eV": null, "upper_mark_eV": -1.3}, "Ag 4d": {"electrons_per_atom": 9.9, "centre_eV": -1.54, "lower_mark_eV": -3.2, "upper_mark_eV": -0.1}, "Fe 3d": {"electrons_per_atom": 5.8, "centre_eV": -5.85, "lower_mark_eV": -6.6, "upper_mark_eV": -1.9}, "Cl 3p": {"electrons_per_atom": 5.5, "centre_eV": -2.33, "lower_mark_eV": -4.1, "upper_mark_eV": -0.9}}, "shares_within_0.3_eV_of_the_valence_band_top_percent": {"Ag 4d": 48, "Cl 3p": 45, "Fe 3d": 5, "Tl 6p": 1, "the rest": 2}, "shares_within_0.3_eV_of_the_conduction_band_bottom_percent": {"Fe 3d": 78, "Cl 3p": 18, "Ag 4d": 1, "the rest": 3}, "shares_of_the_highest_filled_state_percent": {"Cl 3p": 48, "Ag 4d": 45, "Fe 3d": 4, "Tl 6s": 1, "the rest": 2}, "shares_of_the_lowest_empty_state_percent": {"Fe 3d": 84, "Cl 3p": 11, "Tl 6p": 1, "the rest": 4}}, "structure": {"cell": {"a": 6.314, "c": 26.577}, "sites": [["Tl", "3a", 0, 0, 0], ["Ag", "3b", 0, 0, 0.5], ["Fe", "6c", 0, 0, 0.2505], ["Cl", "6c", 0, 0, 0.3334], ["Cl", "18f", -0.0106, 0.343, 0.4409]], "relaxed_in": "r²SCAN+U+rVV10 (U = 2.5 eV on Fe)", "starting_structure": "a calculated one from the Alexandria database"}, "ground_state": {"method": "r²SCAN+U+rVV10", "program": "our DFT code", "energy_above_hull_meV_per_atom": 8, "magnetic_order": "antiferromagnetic"}, "notes_on_the_results": {"notes": ["Part of Tl 6p lies far down, among the s bands, which pull its lower mark down to −14.9 eV, and can pull its centre too, which comes out at −5.22 eV, so neither is given as a value."]}, "run_times": {"this_property": ["Our DFT code, r²SCAN+U+rVV10 single point with density of states (24 atoms, 45 k-points, 420-point k-mesh for the density of states, spin-polarised): 3.5 min on 16 vCPUs (AMD EPYC)."]}}